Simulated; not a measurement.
{"formula": "C20H22N2O10", "space_group": "P-1", "property": "Bader charges", "method": {"name": "r²SCAN+rVV10, with Bader's analysis of the density", "program": "our DFT code", "known_error": "In our tests on over 100 crystals, our DFT code's and VASP's mean charges of an element differed by 0.01 e in the median, and by about 0.3 e at most, in perchlorates, where our DFT code's match a calculation with all the electrons."}, "notes": ["Sites are numbered by element in the order of the structure's list, and are given only where an element's atoms differ by 0.05 e or more.", "A Bader charge is not an oxidation state: in a salt it's usually smaller, and in an alloy it also counts how the atoms share the space.", "Our own script averages the atoms' charges, and gives any maximum of the density on a bond between two like atoms of a non-metal or metalloid to those atoms.", "The remaining notes are on the crystal's structure and ground state.", "In a crystal of molecules, the gap in r²SCAN+rVV10 was typically 35 to 45% narrower than by G₀W₀ in our tests."], "caution": "The crystal's structure or ground state is in some doubt; see the notes after the results.", "structure": {"cell": {"a": 5.97, "b": 8.72, "c": 9.649, "alpha": 68.91, "beta": 79.18, "gamma": 84.53}, "sites": [["C", "2i", -0.0063, 0.3824, 0.3129], ["C", "2i", 0.0553, 0.3777, 0.5762], ["C", "2i", 0.0862, 0.5592, 0.5554], ["C", "2i", 0.0752, 0.9625, 0.0467], ["C", "2i", 0.2633, 0.8549, 1.0156], ["C", "2i", 0.2945, 0.8032, 0.8912], ["C", "2i", 0.2755, 0.2908, 0.5421], ["C", "2i", 0.3858, 0.2905, 0.9189], ["C", "2i", 0.4865, 0.7113, 0.8646], ["C", "2i", 0.4254, 0.8026, 0.1126], ["H", "2i", 0.0423, 0.6924, 0.3158], ["H", "2i", 0.0623, 0.9823, 0.1529], ["H", "2i", 0.1733, 0.8331, 0.814], ["H", "2i", 0.1776, 0.8815, 0.4931], ["H", "2i", 0.2007, 0.058, 0.3732], ["H", "2i", 0.2635, 0.5943, 0.5132], ["H", "2i", 0.2517, 0.3337, 0.8511], ["H", "2i", 0.2111, 0.3969, 0.0752], ["H", "2i", 0.5238, 0.6712, 0.7683], ["H", "2i", 0.4042, 0.8382, 0.2109], ["H", "2i", 0.4625, 0.0976, 0.6136], ["O", "2i", 0.0063, 0.2277, 0.3458], ["O", "2i", 0.0379, 0.4853, 0.1817], ["O", "2i", 0.2727, 0.948, 0.3989], ["O", "2i", 0.3025, 0.1414, 0.64], ["O", "2i", 0.4199, 0.3556, 0.433], ["N", "2i", 0.3582, 0.3318, 0.0424]], "relaxed_in": "r²SCAN+rVV10", "starting_structure": "a measured one from the Crystallography Open Database"}, "values": {"mean_charges_e": {"C": 0.43, "H": 0.31, "O": -1.27, "N": -1.38}, "charges_of_unlike_sites_e": {"C1": 1.73, "C2": 0.01, "C3": 0.0, "C4": -0.02, "C5": 0.01, "C6": 0.02, "C7": 1.65, "C8": 0.48, "C9": 0.45, "C10": 0.0, "H1": 0.05, "H2": 0.09, "H3": 0.14, "H4": 0.64, "H5": 0.63, "H6": 0.11, "H7": 0.16, "H8": 0.56, "H9": 0.19, "H10": 0.13, "H11": 0.66, "O1": -1.29, "O2": -1.27, "O3": -1.27, "O4": -1.24, "O5": -1.26}, "mean_basin_volumes_Å3": {"C": 8.7, "H": 4.0, "O": 17.2, "N": 13.5}}, "ground_state": {"method": "r²SCAN+rVV10", "program": "our DFT code", "energy_above_hull_meV_per_atom": 184, "magnetic_order": "none"}, "notes_on_the_results": {"notes": ["The remaining notes are on the crystal's structure and ground state.", "The crystal's relaxation moved far from the starting structure.", "Its volume ends 9% smaller and its cell's b ends 7% shorter than in the measured structure from which it began. The calculation leaves out thermal and zero-point expansion."]}, "run_times": {"this_property": ["Our DFT code, r²SCAN+rVV10 single point with Bader charges (54 atoms, 96 k-points): 38 s on 16 vCPUs (AMD EPYC)."]}}